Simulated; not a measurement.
{"formula": "K2Zn2O3", "space_group": "P2_1/c", "property": "electric field gradients and quadrupole couplings", "method": {"name": "r²SCAN", "program": "dft", "known_error": "In our tests on 74 crystals, 83 quadrupole couplings of various elements lay typically 10% from the measured ones, and within 25% four times in five, though small ones can be far off."}, "notes": ["The gradients are for atoms at rest. Vzz is the tensor's principal value of largest size. A coupling is the size of eQVzz/h, for the isotope's tabulated quadrupole moment Q (Stone, IAEA, INDC(NDS)-0833, 2021). A site's number counts its element's sites in the structure's order.", "The remaining notes are on the crystal's structure and ground state.", "The gap of an oxide of Zn, Cd, In or tetravalent Sn in r²SCAN is often half the real one."], "caution": "The crystal's structure or ground state is in some doubt; see the notes after the results.", "structure": {"cell": {"a": 5.832, "b": 6.155, "c": 6.328, "beta": 114.26}, "sites": [["K", "4e", 0.1844, 0.1304, 0.4265], ["Zn", "4e", 0.3334, 0.6123, 0.5738], ["O", "2a", 0, 0, 0], ["O", "4e", 0.4104, 0.6396, 0.2929]], "relaxed_in": "r²SCAN", "starting_structure": "a calculated one from the Materials Project"}, "values": {"sites": {"K": {"Vzz_1e21_V_per_m2": 4.48, "asymmetry": 0.71, "isotope": "39K", "quadrupole_coupling_size_MHz": 6.52, "highest_NQR_line_MHz": 3.52}, "Zn": {"Vzz_1e21_V_per_m2": 4.95, "asymmetry": 0.21, "Vzz_axis": "at 86° to its shortest bond (to O)", "isotope": "67Zn", "quadrupole_coupling_size_MHz": 14.6, "highest_NQR_line_MHz": 4.34}, "O1": {"Vzz_1e21_V_per_m2": 9.9, "asymmetry": 0.07, "isotope": "17O", "quadrupole_coupling_size_MHz": 6.13, "highest_NQR_line_MHz": 1.84}, "O2": {"Vzz_1e21_V_per_m2": -6.99, "asymmetry": 0.65, "isotope": "17O", "quadrupole_coupling_size_MHz": 4.33, "highest_NQR_line_MHz": 1.21}}}, "ground_state": {"method": "r²SCAN", "program": "dft", "energy_above_hull_meV_per_atom": 1, "magnetic_order": "none"}, "notes_on_the_results": {"notes": ["The remaining notes are on the crystal's structure and ground state.", "Learned potentials relaxed some other structures of this formula and put them higher, and DFT didn't calculate them, so one may still be lower."]}, "run_times": {"this_property": ["r²SCAN single point with electric field gradients (14 atoms, 180 k-points): 25 s on 4 vCPUs (Intel Xeon)."]}}